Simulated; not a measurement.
{"formula": "TlCu2SnF8", "space_group": "P-1", "property": "relaxed structure and formation energy", "method": {"name": "r²SCAN", "program": "our DFT code", "known_error": "On oxides and halides in our tests, it missed measured formation enthalpies by 0.07 eV per atom and volumes by 1% on average. Its competing phases and elements may have used any of our builds. Put on one zero, their energies agreed within 0.13 meV per atom in nine of ten, but about one magnetic run in fifty ended in another state."}, "notes": ["The values with spin–orbit coupling rest on a further run, with no atom moved and the spins started along c. All the others leave it out. In our tests on six compounds, our DFT code and VASP differed by 0.01 eV per atom on average in the coupling's effect on the formation energy.", "The hull is built from a list of measured and predicted phases of these elements, in the same method. Most of those were relaxed by a learned potential and then loosely by DFT, which in a few left the potential's cell as it was.", "In our tests the cohesive energies of 22 transition metals missed by 0.4 eV per atom on average, and a compound carries its elements' errors in proportion.", "Without spin–orbit coupling, which lowers free atoms of Tl, Pb, Bi and Po, the cohesive energy is too high.", "A label such as F1 counts that element's sites, in the structure's order.", "The formation energy is relative to hcp Tl, fcc Cu, grey Sn and F₂ molecules.", "Our list of phases has no other structure of this formula, so none was compared.", "r²SCAN can choose the wrong magnetic order, or give one to a crystal that really has none."], "caution": "Some of these results are doubtful; see the notes after them.", "values": {"formation_energy_eV_per_atom": -2.096, "energy_above_hull_meV_per_atom": 79, "cohesive_energy_eV_per_atom": 3.78, "band_gap_eV": 0.05, "gap_is_direct": false, "least_direct_gap_eV": 0.11, "density_g_per_cm3": 5.47, "volume_Å3_per_atom": 15.23, "magnetic_order": "ferromagnetic", "kind_of_order_is_decided_in_this_method": false, "net_moment_μB_per_formula_unit": 1.0, "formation_energy_with_spin_orbit_eV_per_atom": -2.078, "band_gap_with_spin_orbit_eV": 0.06, "dimensions_of_bonding": 3, "is_polar": false, "nearest_neighbours_Å": {"Cu–F": 1.97, "Sn–F": 1.97, "Tl–F": 2.76}, "neighbours": {"Tl": "8 F at 2.76 to 3.10 Å and 2 Cu at 3.13 Å [2 more F at 3.63 Å]", "Cu": "5 F at 1.97 to 2.24 Å, 1 Cu at 3.10 Å and 1 Tl at 3.13 Å", "Sn": "6 F (2 at 1.97, 2 at 1.98 and 2 at 1.99 Å) [SnF₆ octahedron]", "F1": "1 Sn at 1.97 Å, 1 Cu at 2.24 Å (Sn–F–Cu 145°) and 1 Tl at 2.76 Å", "F2": "1 Sn at 1.99 Å, 1 Cu at 2.03 Å (Sn–F–Cu 146°) and 1 Tl at 3.10 Å", "F3": "1 Sn at 1.98 Å and 1 Cu at 1.99 Å (Sn–F–Cu 130°)", "F4": "2 Cu at 1.97 and 2.00 Å (103° apart) and 2 Tl at 2.89 and 2.96 Å"}, "shortest_distances_of_other_pairs_Å": {"Cu–Sn": 3.6, "Tl–Sn": 3.94}, "lowest_mixture_of_other_formulas": [{"formula": "Tl2SnF6", "space_group": "P-3m1", "share_of_atoms": 0.375, "formation_energy_eV_per_atom": -2.465, "structure_is_from": "the Materials Project"}, {"formula": "CuSnF6", "space_group": "P-1", "share_of_atoms": 0.333, "formation_energy_eV_per_atom": -2.376, "structure_is_from": "the Materials Project"}, {"formula": "CuF2", "space_group": "P2_1/c", "share_of_atoms": 0.25, "formation_energy_eV_per_atom": -1.833, "structure_is_from": "the Materials Project"}, {"formula": "Cu", "share_of_atoms": 0.042}], "energy_above_that_mixture_meV_per_atom": 79}, "structure": {"cell": {"a": 4.933, "b": 5.298, "c": 7.886, "alpha": 71.54, "beta": 73.7, "gamma": 72.8}, "sites": [["Tl", "1a", 0, 0, 0], ["Cu", "2i", 0.41, 0.4924, 0.206], ["Sn", "1b", 0, 0, 0.5], ["F", "2i", 0.1784, 0.7676, 0.7085], ["F", "2i", 0.3009, 0.8006, 0.3304], ["F", "2i", 0.239, 0.2677, 0.4458], ["F", "2i", 0.4008, 0.2974, 0.0288]], "relaxed_in": "r²SCAN", "before_relaxation": {"source": "a calculated one from the Alexandria database", "space_group": "P-1", "cell": {"a": 5.027, "b": 5.358, "c": 7.815, "alpha": 74.33, "beta": 77.87, "gamma": 78.26}, "sites": [["Tl", "1a", 0, 0, 0], ["Cu", "2i", 0.4191, 0.4821, 0.2073], ["Sn", "1b", 0, 0, 0.5], ["F", "2i", 0.1743, 0.7667, 0.7076], ["F", "2i", 0.2464, 0.7967, 0.3268], ["F", "2i", 0.2717, 0.2526, 0.4425], ["F", "2i", 0.4113, 0.2903, 0.0149]]}}, "notes_on_the_results": {"notes": ["DFT reaches this structure both by itself and after a learned potential has taken the relaxation's first steps. No distortion of lower symmetry was looked for, except any that an order of spins or orbitals brings, so the crystal may be unstable against one.", "Through its 8 F, Tl shares edges with 2 Tl, 4 Cu and 2 Sn, and corners with 4 Cu. Through its 5 F, Cu shares edges with 2 Tl and 1 Cu, and corners with 2 Tl and 3 Sn. Through its 6 F, Sn shares edges with 2 Tl, and corners with 6 Cu.", "The magnetic order is undecided, since the lowest states are too close to rank with confidence.", "The band gap is indirect, from the zone-boundary point k = (0.5, 0, 0) to the zone-boundary point k = (0.5, 0.5, 0). Both edges of the gap belong to the minority spin. The least direct gap within one spin lies at a point near k = (0.24, 0.35, −0.2). Here k is in the reciprocal axes of the conventional cell.", "Spin–orbit coupling changes the gap by at most a third, and on average narrows the direct gaps by under a third of the least one, so the bands are taken not to be inverted by it.", "Without a U, the gap in r²SCAN of a compound with moments on an open d shell can be several times too narrow."]}, "run_times": {"relaxation_and_ground_state": ["The learned potential PET-MAD, first guess at the structure, which DFT may not use (12 atoms): 12 s on 4 vCPUs (AMD EPYC).", "Our DFT code, r²SCAN single point, 3 runs (12 atoms): from 16 s (120 k-points, light settings) to 28 s (60 k-points, spin-polarised) on 4 vCPUs (Intel Xeon), summing to 68 s.", "Our DFT code, r²SCAN single point, 32 runs (spin-polarised): from 9 s (24 atoms, 60 k-points, light settings) to 60 s (24 atoms, 270 k-points) on 16 vCPUs (Intel Xeon), summing to 10 min.", "Our DFT code, r²SCAN relaxation, 5 runs (spin-polarised): from 20 s (12 atoms, 90 k-points, 2 steps) to 87 s (24 atoms, 60 k-points, 9 steps) on 16 vCPUs (Intel Xeon), summing to 3.5 min.", "Our DFT code, r²SCAN single point with band energies, 4 runs (12 atoms, spin-polarised): from 21 s (168 k-points, bands at 19 k-points) to 66 s (540 k-points, bands at 651 k-points) on 16 vCPUs (Intel Xeon), summing to 3.5 min.", "Our DFT code, r²SCAN+SOC single point with band energies, 2 runs (12 atoms, 168 k-points): 52 s (bands at 19 k-points) and 70 s (with a search for the band edges over many further k-points) on 16 vCPUs (Intel Xeon).", "Together these used 5.3 vCPU-hours."]}}